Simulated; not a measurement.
{"formula": "Mg3Zr2In3", "space_group": "Pmmm", "property": "electric field gradients and quadrupole couplings", "method": {"name": "r²SCAN", "program": "dft", "known_error": "In our tests on 74 crystals, 83 quadrupole couplings of various elements lay typically 10% from the measured ones, and within 25% four times in five, though small ones can be far off."}, "notes": ["The gradients are for atoms at rest. Vzz is the tensor's principal value of largest size. A coupling is the size of eQVzz/h, for the isotope's tabulated quadrupole moment Q (Stone, IAEA, INDC(NDS)-0833, 2021). A site's number counts its element's sites in the structure's order.", "Spin–orbit coupling is left out, which can move the gradients at and beside In. In our tests it moved some heavy elements' by next to nothing, and Bi's in Bi₂Se₃ by over half."], "caution": "Some of these results are doubtful; see the notes after them.", "values": {"sites": {"Mg1": {"Vzz_1e21_V_per_m2": 1.47, "asymmetry": 0.95, "isotope": "25Mg", "quadrupole_coupling_size_MHz": 7.09, "highest_NQR_line_MHz": 1.89}, "Mg2": {"Vzz_1e21_V_per_m2": 1.55, "asymmetry": 0.3, "isotope": "25Mg", "quadrupole_coupling_size_MHz": 7.44, "highest_NQR_line_MHz": 2.19}, "Zr": {"Vzz_1e21_V_per_m2": null}, "In1": {"Vzz_1e21_V_per_m2": 14.6, "asymmetry": 0.44, "Vzz_axis": "along a", "isotope": "115In", "quadrupole_coupling_size_MHz": 273, "highest_NQR_line_MHz": 44.8}, "In2": {"Vzz_1e21_V_per_m2": 11.8, "asymmetry": 0.16, "Vzz_axis": "along b", "isotope": "115In", "quadrupole_coupling_size_MHz": 220, "highest_NQR_line_MHz": 36.7}, "In3": {"Vzz_1e21_V_per_m2": 15.4, "asymmetry": 0.75, "Vzz_axis": "along b", "isotope": "115In", "quadrupole_coupling_size_MHz": 287, "highest_NQR_line_MHz": 45.6}}}, "structure": {"cell": {"a": 4.416, "b": 4.465, "c": 8.687}, "sites": [["Mg", "1a", 0, 0, 0], ["Mg", "2s", 0.5, 0, 0.2465], ["Zr", "2r", 0, 0.5, 0.2544], ["In", "1c", 0, 0, 0.5], ["In", "1f", 0.5, 0.5, 0], ["In", "1h", 0.5, 0.5, 0.5]], "relaxed_in": "r²SCAN", "starting_structure": "a calculated one from the Alexandria database"}, "ground_state": {"method": "r²SCAN", "program": "dft", "energy_above_hull_meV_per_atom": 9, "magnetic_order": "none"}, "notes_on_the_results": {"notes": ["In 10²¹ V/m², Vzz comes out as +0.17 (asymmetry 0.93) at Zr. That isn't given as a value, since it changes much with the k-points.", "By Löwdin's projections, In1's p orbital along the axis of Vzz holds 0.73 electrons, and the two across it 0.94 each on average; In2's p orbital along the axis of Vzz holds 1.01 electrons, and the two across it 1.07 each on average; In3's p orbital along the axis of Vzz holds 0.73 electrons, and the two across it 0.93 each on average. These counts move charge from anions to cations, so they compare only between sites with like neighbours, and to about 0.03 electron. In our tests such counts followed large changes of a gradient, but not always those of about 10%.", "At Mg1 and Mg2, a coarser mesh of k-points may change the gradient by up to a quarter, or by 0.04 × 10²¹ V/m² where it is small.", "Where the asymmetry is near 1, Vzz's sign and axis say little.", "The remaining notes are on the crystal's structure and ground state.", "The crystal lies 9 meV per atom above another structure of this formula, one built by analogy with a form of Zr₂Zn₃Ga₃, in space group Pmmm too but with its atoms arranged differently."]}, "run_times": {"this_property": ["r²SCAN single point with electric field gradients, 2 runs (8 atoms): 10 s (1,100 k-points) and 19 s (2,352 k-points) on 16 vCPUs (AMD EPYC).", "r²SCAN single point (8 atoms, 540 k-points): 18 s on 4 vCPUs (AMD EPYC).", "Together these used 8.9 vCPU-minutes."]}}